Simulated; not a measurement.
{"formula": "Cu2In2SiS6", "space_group": "Cc", "property": "spontaneous polarisation and its reversal", "method": {"name": "r²SCAN, by the Berry phase along a path from a relaxed non-polar structure, at 0 K", "program": "The DFT code, with our own scripts for that structure, the path, the branch and the barrier", "known_error": "The error of these figures isn't known, since our tests against measurement counted no such run."}, "notes": ["Of five far references that were found, DFT was given only the two that a learned potential, PET-OMat, chose after relaxing each itself. No value here is the potential's.", "References were sought only in the crystal's primitive cell. An antipolar order that needs a larger cell wasn't tried, and could lie far lower, even below the crystal.", "The search can miss a real ferroelectric, as in our tests it did NaNO₂, which reverses by turning its groups.", "The remaining notes are on the crystal's structure and ground state.", "r²SCAN puts Cu's and Ag's filled d levels too high, so such a compound's gap is typically 0.6 to 1.1 eV too narrow, and can close."], "caution": "Some of these results are doubtful; see the notes after them.", "values": {"spontaneous_polarisation_μC_per_cm2": null, "switching_barrier_upper_bound_meV_per_atom": null, "polar_well_depth_upper_bound_meV_per_atom": null, "ideal_switching_field_upper_bound_MV_per_cm": null}, "structure": {"cell": {"a": 11.919, "b": 6.812, "c": 12.011, "beta": 110.34}, "sites": [["Cu", "4a", 0, 0.1156, 0], ["Cu", "4a", 0.2008, 0.2714, 0.6548], ["In", "4a", 0.0167, 0.3814, 0.3053], ["In", "4a", 0.3416, 0.0711, 0.9984], ["Si", "4a", 0.267, 0.2407, 0.2401], ["S", "4a", 0.0196, 0.2276, 0.4967], ["S", "4a", 0.1906, 0.2607, 0.0536], ["S", "4a", 0.1947, 0.0119, 0.7912], ["S", "4a", 0.2143, 0.5, 0.3048], ["S", "4a", 0.3824, 0.2496, 0.6087], ["S", "4a", 0.4546, 0.242, 0.3069]], "relaxed_in": "r²SCAN", "starting_structure": "a calculated one from the Materials Project"}, "ground_state": {"method": "r²SCAN", "program": "dft", "energy_above_hull_meV_per_atom": 47, "magnetic_order": "none"}, "notes_on_the_results": {"notes": ["This run failed a check, so its figures are only in these notes, as calculated, and aren't given as values. The route that was found is so long and so high that it says little of the crystal's own polarisation.", "The polarisation came out as 52.8 μC/cm², along [1 0 0.22]. The polarisation is the change from the reference, a non-polar structure halfway to the reversed crystal, on the one branch that the Berry phase follows over 11 points of a path from there to the crystal, which are interpolated and not relaxed. It is the charge that this route carries, and one that moves other atoms, or turns whole molecules, can give another size or the opposite sign.", "Relaxed with its symmetry held, the reference has space group P-1, and came out 188 meV per atom above the crystal.", "With its own axes and origin, it has a = 6.351 Å, b = 6.747 Å, c = 11.455 Å, alpha = 80.42°, beta = 89.99° and gamma = 66.79°, with Cu at 1a (0, 0, 0), Cu at 1g (0, 0.5, 0.5), Cu at 2i (0.3202, 0.4573, 0.2016), In at 2i (0.0174, 0.9499, 0.6565), In at 2i (0.4369, 0.161, 0.8359), Si at 1e (0.5, 0.5, 0), Si at 1f (0.5, 0, 0.5), S at 2i (0.1632, 0.8335, 0.1716), S at 2i (0.2202, 0.2833, 0.3631), S at 2i (0.2607, 0.1929, 0.6389), S at 2i (0.2942, 0.6016, 0.8283), S at 2i (0.296, 0.7796, 0.5031) and S at 2i (0.3522, 0.246, 0.0492).", "From the reference to the crystal, the crystal's sites move along the polarisation by Cu1 +0.94, Cu2 +0.52, In1 −0.01, In2 +0.55, Si +1.15, S1 −0.54, S2 +0.92, S3 −0.26, S4 −0.24, S5 −0.60 and S6 +0.71 Å, measured from the mean of the S atoms. The largest shift in any direction is 1.74 Å, of Cu.", "Barrier to reversal: at most 387 meV per atom, at 47% of the way from the crystal to the reference. The points between the two are interpolated and not relaxed, so the hump may be far smaller or absent on a better path, and another route could be easier. Without the hump, the barrier would be the reference's own height.", "Ideal switching field: at most 348 MV/cm, from the path's steepest slope of the energy against the polarisation, with the whole crystal turning over at once. Real crystals switch at far lower fields, by moving the walls between domains, if they don't break down first.", "The path has a gap at every point that was calculated, and the reference's is 0.34 eV.", "Another reference, in space group P-1, lies 231 meV per atom above the crystal. Its unrelaxed path's barrier is 432 meV per atom. By that route the polarisation would be 34.0 μC/cm² along [−1 0 0.44], since other atoms end in other places, and so more or less charge is carried across the crystal.", "The search found only far references, which take a large shear, or a shift of over 1.2 Å for some atom or 0.56 Å as a root mean square. A real crystal may well not switch by so long a route.", "A path with a barrier of over 300 meV per atom doesn't show that a field could reverse the crystal."]}, "run_times": {"this_property": ["The learned potential PET-OMat, screening of polarisation-switching paths (22 atoms, 5 paths): 28 s on 4 vCPUs (Intel Xeon).", "r²SCAN relaxation, 4 runs (22 atoms): from 12 s (48 k-points, 2 steps) to 62 s (60 k-points, 17 steps) on 16 vCPUs (AMD EPYC), summing to 2.4 min.", "r²SCAN single point, 2 runs (22 atoms): 14 s (90 k-points) and 18 s (108 k-points) on 16 vCPUs (AMD EPYC).", "r²SCAN single point with band energies, 8 runs (22 atoms, 75 k-points): from 15 s (bands at 15 k-points) to 28 s (bands at 177 k-points) on 16 vCPUs (AMD EPYC), summing to 2.9 min.", "r²SCAN single point with Berry-phase polarisation, 21 runs (22 atoms, 4×4×4 k-mesh): 14 to 24 s each on 16 vCPUs (AMD EPYC), summing to 6.3 min.", "Together these used 3.2 vCPU-hours."]}}